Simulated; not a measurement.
{"formula": "V3GeN", "space_group": "Cmcm", "property": "dilute substitutional solute", "of": {"solute": "Se"}, "method": {"name": "r²SCAN supercell, relaxed in a fixed cell and corrected for its strain", "program": "dft", "known_error": "In pure non-magnetic metals, plain r²SCAN missed 22 measured heats of solution by 0.13 eV on average and up to 0.5, 32 changes of volume by 0.6 Å³ and up to 3.8, with transition metals' the worst, and 18 bindings with a vacancy by 0.07 eV and up to 0.2, and all three heats at saturation were 0.3 to 0.7 eV too high; no compound was checked."}, "notes": ["One atom of Se took the place of one of Ge or N or V in a supercell of 80 atoms that repeats every 9.8 Å, and the atoms were relaxed in the fixed cell. Each of four unlike sites was calculated.", "An element's sites are numbered in the order in which the structure lists them."], "structure": {"cell": {"a": 3.031, "b": 10.037, "c": 7.709}, "sites": [["V", "4c", 0, 0.0359, 0.25], ["V", "8f", 0, 0.3734, 0.0459], ["Ge", "4c", 0, 0.7421, 0.25], ["N", "4a", 0, 0, 0]], "relaxed_in": "r²SCAN", "starting_structure": "a calculated one from the Materials Project"}, "values": {"replaces": "Ge", "heat_of_solution_from_its_element_eV": 0.01, "chemical_potential_of_the_replaced_atom_for_that_heat_from_its_element_eV": -0.23, "heat_of_solution_at_saturation_eV": 1.56, "change_of_volume_Å3_per_solute_atom": 0.9}, "ground_state": {"method": "r²SCAN", "program": "dft", "energy_above_hull_meV_per_atom": 15, "magnetic_order": "none"}, "notes_on_the_results": {"notes": ["Its heat of solution on Ge is 0.01 eV, counted from trigonal Se (space group P3_121). That is for the growth of the host that favours the solute most, with a chemical potential, counted from the element at 0 K, of −0.23 eV for Ge, in equilibrium with solid VN from the Materials Project, solid V₂N from the Materials Project and solid V₁₀Ge₆N (structure by analogy). The heat would be 2.53 eV on N, 3.57 eV on V2 and 3.68 eV on V1, in the growth that favours each. At saturation the heat on Ge is 1.56 eV, with chemical potentials, counted from the elements at 0 K, of −1.55 eV for Se and −0.23 eV for Ge, in equilibrium with solid VN from the Materials Project, solid V₂N from the Materials Project, solid V₁₀Ge₆N (structure by analogy) and solid VSe from the Materials Project. That heat depends on how stable solid V₁₀Ge₆N really is, for which only a predicted structure was used. The higher the heat at saturation, the less dissolves.", "With the Se on Ge, relaxing moves the nearest atoms: 9 V by between 0.05 Å inwards and 0.26 Å outwards; 2 Ge by 0.01 to 0.12 Å outwards. The Se ends 0.06 Å off the site, and as nearest neighbours has 9 V at 2.50 to 3.26 Å, 2 Ge at 3.01 to 3.18 Å and 2 N at 3.24 Å. By the cell's stress and the host's bulk modulus, each atom of Se would swell the crystal by 0.9 Å³, or 8% of a mean atom's volume. The solute is set against the supercell relaxed without it, which lies 0.11 eV under the undistorted crystal. This state has no moments, and no run started with one on the solute.", "On V1 the Se would change the volume by +12.0 Å³, ends 0.65 Å off the site, and has 2 N at 2.40 Å, 5 V at 2.45 to 2.52 Å and 1 Ge at 2.49 Å.", "With the Se on N, a check fails. It changes the moments of atoms over 5.1 Å away by up to 0.4 μB, so the supercell has left the crystal's magnetic state. With the Se on V2, a check fails. It changes the moments of atoms over 5.0 Å away by up to 0.3 μB, so the supercell has left the crystal's magnetic state. That bears only on a much dearer site's figure.", "No site between the atoms was calculated. Each cell was relaxed again after the Se had been pushed 0.3 Å off its place, so that no symmetry could hold it. That lowered the cell's energy by 0.03 eV for the lone Se on Ge, 0.10 eV for the lone Se on N and 0.42 eV for the lone Se on V1, and the results above are for those forms. A lower form may still have been missed. Zero-point motion and the entropy of vibrations are left out."]}, "run_times": {"this_property": ["Choice of a supercell: 2 s on 16 vCPUs (AMD EPYC).", "r²SCAN single point (10 atoms, 1,200 k-points): 4 s on one H100 GPU.", "r²SCAN single point, 22 runs: from 57 s (10 atoms, 1,200 k-points) to 50 min (80 atoms, 3×3×3 k-mesh, spin-polarised) on 16 vCPUs (Intel Xeon), summing to 4.5 h.", "r²SCAN relaxation in a fixed cell, 18 runs (80 atoms, 3×3×3 k-mesh): from 66 s (5 steps) to 53 min (spin-polarised, 11 steps) on 16 vCPUs (Intel Xeon), summing to 2.4 h.", "Together these used 112 vCPU-hours and 4 s of an H100.", "Its runs, timed or not, include those on the perfect crystal, but not any shared ones behind its elements' energies and its competing phases."]}}